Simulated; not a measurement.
{"series": "Decomposition of MOBr3 in the gas", "what_changes": "the metal M", "about": "These values are gathered from the members' own records, and the series may have further members that aren't given here. A pair of members is compared in the methods that have both. The methods disagree on it if two put it in opposite orders, each by more than any stated margin, and it's otherwise too close to tell if one is within that margin. Signs are counted likewise. A percentage is null where the mean size is within the margin. Agreement between methods doesn't show that they're right.", "quantities": [{"quantity": "log10 of the forward rate per second of the first step of decomposition, or of a ceiling on it, at 300 °C", "methods_and_checks": ["Single points in Gaussian bases in the DFT code, on PBE0-D3(BJ) structures, for the single steps that a search with the learned potential OrbMol-v2 found likeliest. Saddles have transition-state theory's rates, and bonds that break without one a ceiling, from rejoining at every collision. The rates are for 10 Pa of the vapour in 100 Pa of N2, and are forward ones alone, so less is lost where the products rejoin. Surfaces, chains and routes of several steps aren't counted, and can be far faster. Against 5 measured rates of silanes' and aluminium alkyls' eliminations at high pressure, the rates were off by a mean factor of 18.1 in ωB97M-V, 19.8 in PBE0-D3(BJ) and 86.0 in r²SCAN-D4. As free-energy barriers, in ωB97M-V, 8 differences between them of over 0.2 eV (0.68 on average) were 29% off, and 100% had the right sign. So ωB97M-V missed our pass mark (tenfold, with differences under 50% off and 85% right in sign). No transition metal's rate was checked, nor the slowing at low pressure."], "members": [{"member": "MoOBr3", "note": "In ωB97M-V at 300 °C the fastest is MoOBr3 → MoOBr2 + Br, which has only a ceiling. It's for single molecules, with no oligomer counted.", "ωB97M-V": -7.2, "PBE0-D3(BJ)": -9.1, "r²SCAN-D4": -11.0, "ωB97M(2)": -9.4, "CCSD(T)": -8.6}, {"member": "WOBr3", "note": "In ωB97M-V at 300 °C the fastest is WOBr3 → WOBr2 + Br, which has only a ceiling. It's for single molecules, with no oligomer counted. Its own record has doubts.", "ωB97M-V": -10.6, "PBE0-D3(BJ)": -12.0, "r²SCAN-D4": -13.1, "ωB97M(2)": -12.5, "CCSD(T)": -11.7}], "agreement": {"margin": 0.5, "all methods": {"on_each_member's_sign": {"agree": 2, "disagree": 0}, "on_each_pair's_order": {"agree": 1, "disagree": 0}}, "PBE0-D3(BJ) against ωB97M-V": {"on_each_member's_sign": {"agree": 2, "disagree": 0}, "on_each_pair's_order": {"agree": 1, "disagree": 0}, "mean_difference": -1.65, "mean_absolute_difference_as_percent_of_the_mean_size": 18.5, "mean_absolute_difference_in_changes_between_members_as_percent_of_their_mean_size": 14.7}, "r²SCAN-D4 against ωB97M-V": {"on_each_member's_sign": {"agree": 2, "disagree": 0}, "on_each_pair's_order": {"agree": 1, "disagree": 0}, "mean_difference": -3.15, "mean_absolute_difference_as_percent_of_the_mean_size": 35.4, "mean_absolute_difference_in_changes_between_members_as_percent_of_their_mean_size": 38.2}, "ωB97M(2) against ωB97M-V": {"on_each_member's_sign": {"agree": 2, "disagree": 0}, "on_each_pair's_order": {"agree": 1, "disagree": 0}, "mean_difference": -2.05, "mean_absolute_difference_as_percent_of_the_mean_size": 23.0, "mean_absolute_difference_in_changes_between_members_as_percent_of_their_mean_size": 8.8}, "CCSD(T) against ωB97M-V": {"on_each_member's_sign": {"agree": 2, "disagree": 0}, "on_each_pair's_order": {"agree": 1, "disagree": 0}, "mean_difference": -1.25, "mean_absolute_difference_as_percent_of_the_mean_size": 14.0, "mean_absolute_difference_in_changes_between_members_as_percent_of_their_mean_size": 8.8}}}]}